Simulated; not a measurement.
{"formula": "ScMg4", "space_group": "I4/mmm", "property": "magnetic ground state among collinear orders", "method": {"name": "r²SCAN", "program": "dft", "known_error": "On metals with no moment on V to Ni or in an f shell in our tests, it told rightly whether a magnet has a net moment or is an antiferromagnet in 4 of 7, gave moments to 7 of 18 that have no magnetic order, and made weak magnets' moments several times too large. Its competing phases and elements may have used one too. Put on one zero, their energies agreed within 0.13 meV per atom in nine of ten, but about one magnetic run in fifty ended in another state."}, "notes": ["The moments are spins alone, and a site's is that within a sphere whose radius is about 0.4 of its atom's shortest bond."], "caution": "Some of these results are doubtful; see the notes after them.", "values": {"magnetic_order": "antiferromagnetic", "kind_of_order_is_decided_in_this_method": true, "net_moment_μB_per_formula_unit": 0.0, "site_moments_μB": {"Sc": [0.42, -0.42]}, "list_of_orders": [{"order": "the ground state's order (spins opposed in none of the Sc–Sc pairs at 3.34 Å and all at 10.55 Å)", "energy_meV_per_magnetic_atom": -5.2}, {"order": "parallel spins", "energy_meV_per_magnetic_atom": 0}, {"order": "spins opposed in half of the Sc–Sc pairs at 3.34 Å and half at 10.55 Å (0.2 μB on Sc)", "energy_meV_per_magnetic_atom": 29}]}, "structure": {"cell": {"a": 3.336, "c": 20.556}, "sites": [["Sc", "2a", 0, 0, 0], ["Mg", "4e", 0, 0, 0.201], ["Mg", "4e", 0, 0, 0.3964]], "relaxed_in": "r²SCAN", "starting_structure": "a calculated one from the Alexandria database"}, "ground_state": {"method": "r²SCAN", "program": "dft", "energy_above_hull_meV_per_atom": 4}, "notes_on_the_results": {"notes": ["By their coarse meshes of k-points, the list's energies can be several meV off.", "Learned potentials relaxed some other structures of this formula and put them higher, and DFT didn't calculate them, so one may still be lower.", "Spins are parallel out to 10.01 Å, and opposed in half of the Sc–Sc pairs at 10.55 Å and in all at 11.55 Å. The spins form alternating (001) layers, 10.3 Å apart. DFT often gives a metal weak moments that the real one lacks, so this one's may not be real.", "This is the lowest state found from ten collinear starts. The list's distances and energies, per Sc, are from rougher runs with fewer k-points, on one structure close to the final one. With the two compared states relaxed and with the full k-points, this state lies 6.1 meV per Sc below parallel spins."]}}